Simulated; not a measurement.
{"formula": "PbEu2S3", "space_group": "P-3m1", "property": "Bader charges", "method": {"name": "r²SCAN+rVV10, with Bader's analysis of the density", "program": "our DFT code", "known_error": "In our tests on over 100 crystals, our DFT code's and VASP's mean charges of an element differed by 0.01 e in the median, and by about 0.3 e at most, in perchlorates, where our DFT code's match a calculation with all the electrons."}, "notes": ["Sites are numbered by element in the order of the structure's list, and are given only where an element's atoms differ by 0.05 e or more.", "A Bader charge is not an oxidation state: in a salt it's usually smaller, and in an alloy it also counts how the atoms share the space.", "Our own script averages the atoms' charges, and gives any maximum of the density on a bond between two like atoms of a non-metal or metalloid to those atoms.", "Electrons between the atoms, as in an electride, count as an atom's unless the density has a maximum there.", "The values leave out spin–orbit coupling.", "The remaining notes are on the crystal's structure and ground state.", "r²SCAN can make the volume of a compound of divalent Eu 5% too small."], "caution": "The crystal's structure or ground state is in some doubt; see the notes after the results.", "structure": {"cell": {"a": 4.159, "c": 10.251}, "sites": [["Pb", "1a", 0, 0, 0], ["Eu", "2d", "1/3", "2/3", 0.3357], ["S", "1b", 0, 0, 0.5], ["S", "2d", "1/3", "2/3", 0.8254]], "relaxed_in": "r²SCAN+rVV10", "starting_structure": "a calculated one from the Open Quantum Materials Database"}, "values": {"mean_charges_e": {"Pb": 1.05, "Eu": 1.48, "S": -1.34}, "charges_of_unlike_sites_e": {"S1": -1.47, "S2": -1.27}, "mean_basin_volumes_Å3": {"Pb": 24.6, "Eu": 19.8, "S": 29.8}}, "ground_state": {"method": "r²SCAN+rVV10", "program": "our DFT code", "energy_above_hull_meV_per_atom": 18, "magnetic_order": "ferromagnetic", "kind_of_order_is_decided_in_this_method": false}, "notes_on_the_results": {"notes": ["The remaining notes are on the crystal's structure and ground state.", "The magnetic order is undecided, since the lowest states are too close to rank with confidence.", "r²SCAN puts europium's filled 4f states too high, which often closes a gap, and then makes its magnetic order unreliable. In that functional the crystal's electrons nearly fill whole bands, so the real one may well be a semiconductor.", "Spin–orbit coupling takes the ground state's density of states at the Fermi level from 0.10 to 0.43 per eV per atom.", "r²SCAN+rVV10 can choose the wrong magnetic order in a metal."]}, "run_times": {"this_property": ["Our DFT code, r²SCAN+rVV10 single point with Bader charges (6 atoms, 576 k-points, spin-polarised): 18 s on 16 vCPUs (Intel Xeon)."]}}